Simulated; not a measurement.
{"film": "amorphous In–Ga–Zn oxide (In:Ga:Zn = 2:2:1)", "defect": "one added H", "method": "Plane-wave PAW DFT in VASP 6.6.1, with the potentials In_d, Ga_d_GW, Zn, O and H, at 450 eV, in a periodic amorphous cell of about 72 metal atoms, made self-consistent at the one k-point (¼, ¼, ¼). Each run begins with a rough one in PBEsol, which in a charged cell gives a BRMIX warning, as it starts from neutral atoms. Every run is a single point at a structure that r²SCAN relaxed in our DFT code, in a cell that a learned potential had quenched. A defect's structure is a minimum from a search about one site. It needn't be the lowest there, nor its charge the stable one. The cell has one defect for about 100 O, and a uniform background cancels any charge. Its O are matched to the perfect film's by the least movement, which also names any vacant site, and a distance from the defect is from the nearest of that site and its H. r²SCAN and LAK are meta-GGAs, and HSE06 is a screened hybrid. A quadrupole coupling, as NMR sees it, is C_Q = eQV_zz/h, where V_zz is the largest principal value in size of the electric field gradient at the nucleus, with the atoms at rest and no spin. η is that tensor's asymmetry, from 0 to 1, and near 1 the sign of C_Q means little. Q is 2.85783 for ²H, −25.58 for ¹⁷O, 772 for ¹¹⁵In, 107 for ⁷¹Ga and 122 for ⁶⁷Zn, in mb (Pyykkö, Mol. Phys. 116, 1328, 2018), the last good to 8%. The cores are frozen, so their polarisation is left out. The atoms described are any H, any hydroxyl's O, the nearest metal to any H on metal and, where electrons are trapped, the nearby metal or pair of metals whose spheres gain most s electrons in r²SCAN. Beside an H, those must also match the metals that hold the electrons in our DFT code. If that leaves no O or no metal, the most changed one is added, which is that within 4 Å whose 1s level the defect moves most, up or down. In, Ga and Zn count as bonded to O within 2.65, 2.35 and 2.5 Å, and to H within 2.45, 2.2 and 2.25, and H to O within 1.3.", "film's_making": "The film is modelled by 8 cubic, periodic and stoichiometric cells of 168 atoms, with no surface and no hydrogen of their own. A learned potential cooled each from a melt, at 10 K/ps from 1,900 to 700 K, at no pressure. r²SCAN relaxed the cells to zero pressure, though a cube keeps a shear stress of about 1 GPa, and aged them: it put a vacancy (neutral, and +2) or a proton at each O, or a hydride beside each metal atom, relaxed, undid that and relaxed again, and kept any form that was over 0.04 eV lower with no O–O or metal–metal bond. A wider search can still find lower ones. A sputtered or ALD film isn't made so, and its structure may differ.", "known_errors": "Against PySCF's r²SCAN with all electrons in 11 small molecules, the gradients at In, Ga and Zn were on average 10 to 12% too small with the usual potentials, and 2 to 4% with semicore ones, which free the next s and p shells. With either they were about 4% too small at O, and 3% too large at H. In four cells of amorphous InGaZnO₄, semicore potentials raised In's by 10%, Ga's by 9% and Zn's by 4%. No value here is corrected for that. In five defects' cells with the usual potentials, a cutoff of 600 eV or four k-points moved an element's in r²SCAN by under 1% on average. No larger cell was tried, and no second code has repeated a film.", "lab_check": "Against seven measured couplings of Zn, Ga and O in crystalline oxides and hydroxides, r²SCAN's median miss was 20%, which misses our bar of 15%, LAK's 20% and HSE06's 18%. r²SCAN's were 20 to 26% too small at three Ga, 43% at the one Zn, and up to 17% too large at three O. With semicore potentials, which we tried afterwards, its median miss was 18%. We found none at In or H, or in a film.", "series": "Quadrupole couplings: added H atoms in amorphous In–Ga–Zn oxide (In:Ga:Zn = 2:2:1)", "cell": {"name": "cell 8, site 118", "atoms_with_no_defect": "In28 Ga28 Zn14 O98", "side_Å": 12.98, "film's_density_g/cm³": 5.88}, "charge": "−1", "hydrogen_is": "a hydroxyl", "atoms_within_4_Å_of_the_defect_or_described_below,_by_their_numbers_in_this_cell,_xyz_in_Å": "H 168: 0.00 0.00 0.00; O 90: 0.69 -0.16 0.67; O 87: 0.34 -0.19 -2.04; O 100: -0.40 2.23 0.25; Ga 36: 1.01 1.67 1.44; In 25: 2.20 0.01 -1.07; Zn 69: 0.29 -1.95 1.47; O 146: -0.98 -2.31 0.03; Zn 68: -0.04 -2.07 -1.75; In 2: -2.53 -0.91 1.46; O 118: 2.48 1.77 0.15; O 140: 1.94 -2.14 -1.41; In 9: -2.05 2.04 1.50; O 76: -0.47 1.54 2.93; In 10: -0.47 1.24 -3.21; O 160: 2.20 0.57 2.72; O 153: -3.54 0.87 0.39; O 98: 2.21 -2.63 1.46; O 142: -0.10 -1.65 3.36; O 78: -2.50 0.33 -2.80; O 93: 1.35 2.33 -2.76; O 126: -1.60 2.78 -2.29; O 115: 3.95 -0.51 0.30", "about_this_form": ["A wider search in r²SCAN has since found a lower form at this site and charge.", "Its H is bonded as at charge +1, and metals nearby trap the two further electrons. Except in Ga-rich films with no In, such forms nearly always lie over their site's form at +1 in HSE06, even with the Fermi level at the conduction edge.", "The film doesn't go back once this defect is undone, so its changes include a lasting rearrangement."], "nuclei": [{"nucleus": "²H of atom 168", "is": "a hydroxyl's H", "neighbours_(and_how_many_O_each_metal_has)": "nearest O at 0.975 and 2.08 Å; its O has Zn at 2.00 Å (4 O), Ga at 2.01 Å (6 O), In at 2.31 Å (6 O)", "C_Q_MHz": {"r²SCAN": 0.263, "LAK": 0.262, "HSE06": 0.266}, "η": {"r²SCAN": 0.02, "LAK": 0.02, "HSE06": 0.02}}, {"nucleus": "¹⁷O of atom 90", "is": "a hydroxyl's O", "neighbours_(and_how_many_O_each_metal_has)": "Zn at 2.00 Å (4 O), Ga at 2.01 Å (6 O), In at 2.31 Å (6 O); H at 0.975 Å", "from_the_defect_Å": 0.98, "in_the_perfect_film": "Ga at 1.94 Å (6 O), Zn at 1.96 Å (4 O), In at 2.13 Å (6 O), In at 2.22 Å (6 O)", "moved_from_there_Å": 0.06, "in_the_perfect_film_in_r²SCAN": {"C_Q_MHz": 1.29, "η": 0.78}, "C_Q_MHz": {"r²SCAN": -5.36, "LAK": -5.74, "HSE06": -5.33}, "η": {"r²SCAN": 0.33, "LAK": 0.28, "HSE06": 0.34}}, {"nucleus": "¹¹⁵In of atom 2", "is": "a metal with a share of the trapped electrons", "neighbours": "O at 2.30, 2.31, 2.53 and 2.61 Å; nearest metal In at 2.99 Å", "from_the_defect_Å": 3.05, "in_the_perfect_film": "O at 2.07, 2.11, 2.13, 2.19, 2.37 and 2.49 Å; nearest metal Zn at 2.98 Å", "moved_from_there_Å": 2.58, "s_electrons_gained_in_r²SCAN": 0.35, "in_the_perfect_film_in_r²SCAN": {"C_Q_MHz": -283, "η": 0.13}, "C_Q_MHz": {"r²SCAN": 172, "LAK": 174, "HSE06": 175}, "η": {"r²SCAN": 0.55, "LAK": 0.6, "HSE06": 0.56}}], "other_atoms_within_4_Å": {"columns": "the atom (and its neighbours), its distance from the defect in Å, C_Q in MHz in the perfect film in r²SCAN, the same here in r²SCAN, LAK and HSE06, and η here in r²SCAN", "rows": ["O 87 (In2Zn, was In3Zn) 2.08 1.45 3.88 3.48 4.17 0.57", "O 100 (In2Ga, was In3Ga) 2.28 -1.19 3.71 3.41 3.97 0.22", "Ga 36 (6 O) 2.42 -15.4 9.1 9.1 9.5 0.85", "In 25 (6 O) 2.45 186 198 196 209 0.16", "Zn 69 (4 O) 2.46 -11.9 -14.9 -15.3 -15.7 0.85", "O 146 (In2Zn2) 2.51 1.39 3.33 3.03 3.55 0.76", "Zn 68 (4 O, was 5 O) 2.71 -21.9 17.0 17.3 17.4 0.83", "O 118 (In3Ga) 3.06 1.12 1.20 1.14 1.22 0.66", "O 140 (In2GaZn) 3.22 2.50 2.61 2.52 2.65 0.87", "In 9 (5 O) 3.26 214 -295 -293 -313 0.88", "O 76 (InGa2Zn) 3.34 -3.05 -2.64 -2.51 -2.79 0.40", "In 10 (5 O) 3.47 -201 -251 -249 -265 0.51", "O 160 (InGa2) 3.54 5.26 5.50 5.21 5.67 0.11", "O 153 (In3Ga, was In3) 3.67 3.59 -2.75 -2.56 -2.97 0.60", "O 98 (InGaZn2) 3.74 -3.49 -3.51 -3.44 -3.65 0.76", "O 142 (InGaZn) 3.74 5.99 5.86 5.54 6.12 0.45", "O 78 (In2Ga, was In3Ga) 3.77 -2.76 4.98 4.58 5.24 0.49", "O 93 (In3Zn) 3.86 2.25 1.90 1.82 1.93 0.45", "O 126 (In3Zn) 3.95 -1.16 -1.45 -1.40 -1.47 0.60", "O 115 (In3Ga) 4.00 -2.65 -2.88 -2.75 -2.94 0.30"]}, "run_times": ["r²SCAN ground state, with core levels and field gradients, in VASP, 2 runs (168 to 169 atoms): 729 to 842 s each on 16 vCPUs (AMD EPYC).", "LAK ground state, with core levels and field gradients, in VASP (169 atoms): 1,073 s on 16 vCPUs (AMD EPYC).", "HSE06 ground state, with core levels and field gradients, in VASP (169 atoms): 3,818 s on 16 vCPUs (AMD EPYC)."]}